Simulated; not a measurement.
{"formula": "In2Te3", "space_group": "Imm2", "property": "relaxed structure and ground state", "method": {"name": "vdW-DF3-opt2", "program": "VASP 6.6.1", "in_general": "The crystal is relaxed with density functional theory in VASP, a plane-wave PAW code, using vdW-DF3-opt2, a nonlocal van der Waals functional, with spin. DFT starts from a learned potential's guess (PET-MAD or PET-OMat) where that lies near the starting structure, and from the starting structure too where the guess goes far. A few collinear magnetic orders are tried wherever a moment survives, and the relaxation keeps the starting symmetry unless such an order lowers it. All this is at 0 K, for perfectly ordered crystals, without zero-point energy, spin–orbit coupling or a Hubbard U. VASP gives the energies, forces and stresses, and our own optimiser moves the atoms and the cell, with the stress corrected for the finite cutoff.", "caveats": ["The real crystal is zinc blende with a third of its In sites empty, at random or in a large superstructure. This is a small ordered model of it, in Imm2."]}, "structure": {"cell": {"a": 4.391, "b": 13.163, "c": 6.206}, "sites": [["In", "4d", 0, 0.1602, 0], ["Te", "2a", 0, 0, 0.288], ["Te", "4d", 0, 0.3545, 0.2022]], "relaxed_in": "vdW-DF3-opt2", "starting_structure": "a calculated one from the Materials Project", "before_relaxation": {"space_group": "Imm2", "cell": {"a": 4.474, "b": 13.414, "c": 6.449}, "sites": [["In", "4d", 0, 0.1613, 0], ["Te", "2a", 0, 0, 0.2669], ["Te", "4d", 0, 0.3476, 0.2166]]}}, "values": {"volume_Å3_per_atom": 35.87, "density_g_per_cm3": 5.67, "formation_energy_eV_per_atom": -0.252, "band_gap_eV": 0.0, "magnetic_order": "none"}, "notes_on_the_results": {"notes": ["Relaxed In₂Te₃: space group Imm2, 5 atoms in the primitive cell, 35.87 Å³ per atom, 5.67 g/cm³", "Neighbours: In has 4 Te (1 at 2.76, 1 at 2.85 and 2 at 2.88 Å) [InTe₄ tetrahedron, angles 100 to 114°]. Te1 has 2 In at 2.76 Å (99° apart). Te2 has 3 In (1 at 2.85 and 2 at 2.88 Å).", "Formation energy: −0.252 eV per atom, from tetragonal In (space group I4/mmm) and trigonal Te (space group P3_121).", "Magnetism: no moments survive from a start with parallel spins.", "Band gap (vdW-DF3-opt2): none, or under 0.05 eV, as the valence and conduction bands touch or nearly do. They are at most 0.02 eV apart, and the search goes no further. The density of states at the Fermi level, averaged over about 0.1 eV, is under 0.02 per eV per atom."]}, "run_times": {"this_calculation": ["The learned potential PET-MAD, first guess at the structure, which DFT may not use (5 atoms): 16 s on 4 vCPUs (AMD EPYC).", "VASP, vdW-DF3-opt2 single point (5 atoms, 24 k-points, spin-polarised, light settings): 21 s on 16 vCPUs (AMD EPYC).", "The learned potential PET-OMat, finite-difference Hessian to precondition DFT's relaxation, 2 runs (5 atoms): 8 to 14 s each on 4 vCPUs.", "VASP, vdW-DF3-opt2 relaxation, 2 runs (5 atoms): 1.9 min (243 k-points, 3 steps) and 3.0 min (120 k-points, 5 steps) on 16 vCPUs.", "VASP, vdW-DF3-opt2 single point with band energies (5 atoms, 243 k-points, bands at 515 k-points): 4.8 min on 16 vCPUs (AMD EPYC).", "Together these used 2.7 vCPU-hours."]}}